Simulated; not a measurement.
{"formula": "HfNbCu2Sn4", "space_group": "P4mm", "property": "Bader charges", "method": {"name": "r²SCAN, with Bader's analysis of the density", "program": "our DFT code", "known_error": "In our tests on over 100 crystals, our DFT code's and VASP's mean charges of an element differed by 0.01 e in the median, and by about 0.3 e at most, in perchlorates, where our DFT code's match a calculation with all the electrons."}, "notes": ["Sites are numbered by element in the order of the structure's list, and are given only where an element's atoms differ by 0.05 e or more.", "A Bader charge is not an oxidation state: in a salt it's usually smaller, and in an alloy it also counts how the atoms share the space.", "Our own script averages the atoms' charges, and gives any maximum of the density on a bond between two like atoms of a non-metal or metalloid to those atoms.", "Electrons between the atoms, as in an electride, count as an atom's unless the density has a maximum there.", "The values leave out spin–orbit coupling.", "The remaining notes are on the crystal's structure and ground state.", "r²SCAN puts grey tin, the reference for Sn, about 0.1 eV per atom too far below white tin, the metal (against the real difference in Mehl et al., arXiv:2010.07168). So a metal's formation energy can be about 0.1 eV too high for each Sn atom, as our fit to measured intermetallics also finds, with a wide scatter. That changes its energy above the hull only where elemental Sn is a competing phase."], "structure": {"cell": {"a": 4.086, "c": 9.198}, "sites": [["Hf", "1a", 0, 0, 0], ["Nb", "1b", 0.5, 0.5, 0.4878], ["Cu", "2c", 0.5, 0, 0.745], ["Sn", "1a", 0, 0, 0.5689], ["Sn", "1b", 0.5, 0.5, 0.9211], ["Sn", "2c", 0.5, 0, 0.2502]], "relaxed_in": "r²SCAN", "starting_structure": "a calculated one from the Open Quantum Materials Database"}, "values": {"mean_charges_e": {"Hf": 1.39, "Nb": 0.81, "Cu": -0.29, "Sn": -0.4}, "charges_of_unlike_sites_e": {"Sn1": -0.3, "Sn2": -0.56, "Sn3": -0.38}, "mean_basin_volumes_Å3": {"Hf": 15.8, "Nb": 17.4, "Cu": 14.4, "Sn": 22.9}}, "ground_state": {"method": "r²SCAN", "program": "our DFT code", "energy_above_hull_meV_per_atom": 56, "magnetic_order": "none"}, "run_times": {"this_property": ["Our DFT code, r²SCAN single point with Bader charges (8 atoms, 576 k-points): 43 s on 4 vCPUs (AMD EPYC)."]}}